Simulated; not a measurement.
{"formula": "Mg2ZnIn8", "space_group": "P4/mmm", "property": "Bader charges", "method": {"name": "r²SCAN, with Bader's analysis of the density", "program": "our DFT code", "known_error": "In our tests on over 100 crystals, our DFT code's and VASP's mean charges of an element differed by 0.01 e in the median, and by about 0.3 e at most, in perchlorates, where our DFT code's match a calculation with all the electrons."}, "notes": ["Sites are numbered by element in the order of the structure's list, and are given only where an element's atoms differ by 0.05 e or more.", "A Bader charge is not an oxidation state: in a salt it's usually smaller, and in an alloy it also counts how the atoms share the space.", "Our own script averages the atoms' charges, and gives any maximum of the density on a bond between two like atoms of a non-metal or metalloid to those atoms.", "Electrons between the atoms, as in an electride, count as an atom's unless the density has a maximum there."], "values": {"mean_charges_e": {"Mg": 1.43, "Zn": -0.15, "In": -0.34}, "charges_of_unlike_sites_e": {"In1": -0.49, "In2": -0.56, "In3": -0.15}, "mean_basin_volumes_Å3": {"Mg": 8.5, "Zn": 18.6, "In": 28.8}}, "structure": {"cell": {"a": 4.56, "c": 12.791}, "sites": [["Mg", "2g", 0, 0, 0.3241], ["Zn", "1a", 0, 0, 0], ["In", "2e", 0, 0.5, 0.5], ["In", "2h", 0.5, 0.5, 0.3142], ["In", "4i", 0, 0.5, 0.1371]], "relaxed_in": "r²SCAN", "starting_structure": "a calculated one from the Alexandria database"}, "ground_state": {"method": "r²SCAN", "program": "our DFT code", "energy_above_hull_meV_per_atom": 44, "magnetic_order": "none"}, "run_times": {"this_property": ["Our DFT code, r²SCAN single point with Bader charges (11 atoms, 324 k-points): 16 s on 4 vCPUs (AMD EPYC)."]}}